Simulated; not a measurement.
{"series": "Core levels after adsorption of N2H4 on hydroxylated SiO₂", "what_changes": "its form and face", "about": "These values are gathered from the members' own records, and the series may have further members that aren't given here. A pair of members is compared in the methods that have both. The methods disagree on it if two put it in opposite orders, each by more than any stated margin, and it's otherwise too close to tell if one is within that margin. Signs are counted likewise. A percentage is null where the mean size is within the margin. Agreement between methods doesn't show that they're right.", "quantities": [{"quantity": "N 1s binding energy from the clean face's vacuum level, in eV", "methods_and_checks": ["Plane-wave PAW DFT in VASP 6.6.1, as the difference of total energies with and without a core hole, corrected on a surface for the hole's periodic images. Each functional takes the same structure, which r²SCAN+rVV10 in our DFT code relaxed, mostly from a learned potential's proposal. Each element's binding energies are tied to one measured line, so the functionals' agreement on their size shows little, and it's their changes between members that test them. The runs have a frozen core, and on our test molecules r²SCAN's 2p shifts of Al, Si, P and S were on average 6 to 7% larger than all-electron PySCF's, by up to 0.6 eV, and some metals' were off by as large a share or more. A small shift whose initial- and final-state parts nearly cancel can be off by a larger one. A member with unlike atoms of an element gives the sort that its note names. Unless the quantity names an element, that atom can be of another element from one member to the next, as the one that binds comes first. Outside metals each face has its own zero, its vacuum level, so a change of binding energy between faces includes that of their potentials, and spectra wouldn't show it as it stands. Members can differ in their site and coverage, and their own records have the known errors."], "members": [{"member": "α-cristobalite SiO₂(101) with 4.9 single silanols per nm²", "note": "1s of N in N2H4 (which has no bond to the surface), bonded to 2 H and N; its sort is unchecked against measurements", "r²SCAN": 406.74, "HSE06": 406.77, "PBEsol": 406.75}, {"member": "amorphous SiO₂ with 4.1 OH per nm²", "note": "1s of N in N2H4 (which has no bond to the surface), bonded to 2 H and N; its sort is unchecked against measurements", "r²SCAN": 407.03, "HSE06": 407.06, "PBEsol": 407.03}], "agreement": {"margin": 0.1, "all methods": {"on_each_member's_sign": {"agree": 2, "disagree": 0}, "on_each_pair's_order": {"agree": 1, "disagree": 0}}, "HSE06 against r²SCAN": {"on_each_member's_sign": {"agree": 2, "disagree": 0}, "on_each_pair's_order": {"agree": 1, "disagree": 0}, "mean_difference": 0.03, "mean_absolute_difference_as_percent_of_the_mean_size": 0.0, "mean_absolute_difference_in_changes_between_members_as_percent_of_their_mean_size": 0.0}, "PBEsol against r²SCAN": {"on_each_member's_sign": {"agree": 2, "disagree": 0}, "on_each_pair's_order": {"agree": 1, "disagree": 0}, "mean_difference": 0.005, "mean_absolute_difference_as_percent_of_the_mean_size": 0.0, "mean_absolute_difference_in_changes_between_members_as_percent_of_their_mean_size": 3.4}}}, {"quantity": "shift from free N2H4's N bonded to 2 H and N, in eV", "methods_and_checks": ["Plane-wave PAW DFT in VASP 6.6.1, as the difference of total energies with and without a core hole, corrected on a surface for the hole's periodic images. Each functional takes the same structure, which r²SCAN+rVV10 in our DFT code relaxed, mostly from a learned potential's proposal. Each element's binding energies are tied to one measured line, so the functionals' agreement on their size shows little, and it's their changes between members that test them. The runs have a frozen core, and on our test molecules r²SCAN's 2p shifts of Al, Si, P and S were on average 6 to 7% larger than all-electron PySCF's, by up to 0.6 eV, and some metals' were off by as large a share or more. A small shift whose initial- and final-state parts nearly cancel can be off by a larger one. A member with unlike atoms of an element gives the sort that its note names. Unless the quantity names an element, that atom can be of another element from one member to the next, as the one that binds comes first. Outside metals each face has its own zero, its vacuum level, so a change of binding energy between faces includes that of their potentials, and spectra wouldn't show it as it stands. Members can differ in their site and coverage, and their own records have the known errors."], "members": [{"member": "α-cristobalite SiO₂(101) with 4.9 single silanols per nm²", "note": "1s of N in N2H4 (which has no bond to the surface), bonded to 2 H and N; counted from free N2H4's N bonded to 2 H and N; its sort is unchecked against measurements", "r²SCAN": 0.78, "HSE06": 0.77, "PBEsol": 0.75}, {"member": "amorphous SiO₂ with 4.1 OH per nm²", "note": "1s of N in N2H4 (which has no bond to the surface), bonded to 2 H and N; counted from free N2H4's N bonded to 2 H and N; its sort is unchecked against measurements", "r²SCAN": 1.07, "HSE06": 1.07, "PBEsol": 1.03}], "agreement": {"margin": 0.1, "all methods": {"on_each_member's_sign": {"agree": 2, "disagree": 0}, "on_each_pair's_order": {"agree": 1, "disagree": 0}}, "HSE06 against r²SCAN": {"on_each_member's_sign": {"agree": 2, "disagree": 0}, "on_each_pair's_order": {"agree": 1, "disagree": 0}, "mean_difference": -0.005, "mean_absolute_difference_as_percent_of_the_mean_size": 0.5, "mean_absolute_difference_in_changes_between_members_as_percent_of_their_mean_size": 3.4}, "PBEsol against r²SCAN": {"on_each_member's_sign": {"agree": 2, "disagree": 0}, "on_each_pair's_order": {"agree": 1, "disagree": 0}, "mean_difference": -0.035, "mean_absolute_difference_as_percent_of_the_mean_size": 3.8, "mean_absolute_difference_in_changes_between_members_as_percent_of_their_mean_size": 3.4}}}]}